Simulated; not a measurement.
{"formula": "RbGe2SiP3", "space_group": "Pmc2_1", "property": "band gap", "method": {"name": "HSE06, without phonons or spin–orbit coupling, but for the values that name the coupling", "program": "dft", "known_error": "In our tests on 150 semiconductors to which it gave 1 to 4 eV, HSE06 missed the measured gap by 0.3 eV on average, and was up to about 1 eV too narrow in ionic ones."}, "notes": ["HSE06's band edges were sought on its k-mesh, at points where the ground state's bands lie at or near their edges, and where its own levels pointed to a narrower gap. So a place that symmetry doesn't fix is usually taken from those bands, and is only rough.", "Coordinates of k are in the reciprocal axes of the conventional cell."], "values": {"band_gap_eV": 1.53, "gap_type": "indirect", "valence_top_at": "near k = (0, 0, 0.39)", "conduction_bottom_at": "zone-boundary point k = (0.5, 0, 0)", "least_direct_gap_eV": 1.94, "least_direct_gap_at": "near k = (0, 0, 0.39)", "band_gap_with_spin_orbit_eV": 1.53}, "structure": {"cell": {"a": 3.613, "b": 9.416, "c": 10.627}, "sites": [["Rb", "2a", 0, 0.1079, 0], ["Ge", "2a", 0, 0.2592, 0.2973], ["Ge", "2b", 0.5, 0.35, 0.5886], ["Si", "2a", 0, 0.4891, 0.862], ["P", "2a", 0, 0.3064, 0.7218], ["P", "2b", 0.5, 0.1845, 0.4286], ["P", "2b", 0.5, 0.4291, 0.987]], "relaxed_in": "r²SCAN+rVV10", "starting_structure": "a calculated one, made by putting other elements into a structure from the Materials Project or the Crystallography Open Database and relaxing it with the learned potential PET-OMat"}, "ground_state": {"method": "r²SCAN+rVV10", "program": "dft", "energy_above_hull_meV_per_atom": 56, "band_gap_eV": 1.07, "magnetic_order": "none"}, "notes_on_the_results": {"notes": ["Spin–orbit coupling doesn't change the gap in r²SCAN on this structure, and so is taken not to change HSE06's."]}, "run_times": {"this_property": ["HSE06 single point with band energies (14 atoms, 48 k-points, bands at 2 k-points): 41 s on 16 vCPUs (Intel Xeon).", "r²SCAN single point, 2 runs (14 atoms): 14 s (32 k-points) and 27 s (108 k-points) on 4 vCPUs (Intel Xeon).", "r²SCAN single point with band energies (14 atoms, 32 k-points, bands at 68 k-points): 13 s on 16 vCPUs (Intel Xeon).", "r²SCAN single point with band energies, 2 runs (14 atoms, 32 k-points): 21 s (bands at 16 k-points) and 25 s (bands at 7 k-points) on 4 vCPUs (Intel Xeon).", "r²SCAN+SOC single point with band energies (14 atoms, 32 k-points, with a search for the band edges over many further k-points): 72 s on 16 vCPUs (Intel Xeon).", "Together these used 39 vCPU-minutes.", "Of these, the runs added for a study of the band edges with spin–orbit coupling (methods run: r²SCAN, r²SCAN+SOC) used 28 vCPU-minutes.", "A calculation may also rest on runs that weren't added for it."]}}